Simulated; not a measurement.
{"formula": "BaMgS2", "space_group": "Pmmn", "property": "Seebeck coefficient against doping and temperature", "of": {"carriers": "electrons"}, "method": {"name": "Boltzmann equation at a constant relaxation time, on r²SCAN's bands with spin–orbit coupling and without rVV10", "program": "The DFT code and BoltzTraP2 26.3.1", "known_error": "In our only tests with gaps over 1 eV in r²SCAN, on three oxides and TiCoSb, whose gaps reach 2.2 eV, it fell short of all 14 measured coefficients, typically by a third. Our checks add no k-points between the lines that a note describes, so a value can occasionally be off by several times what they show, above all where many bands cross near an edge, as in a supercell."}, "notes": ["Each mass is that of one parabolic band with as many electrons and the same conductivity or Seebeck coefficient.", "The values without an axis are for grains of all orientations side by side.", "While one sign of carrier conducts, the coefficient depends on how the relaxation time changes with energy, and not on its length. The second set of values has scattering in proportion to the density of states, which in doped crystals missed measurements by more, nearly always falling short, and sometimes had the wrong sign.", "Doping only moves the Fermi level in the static crystal's bands, which is crude at 10²¹ per cm³. Phonon drag and polarons are left out, and whether the crystal can be so doped or so heated isn't calculated.", "The remaining notes are on the crystal's structure and ground state.", "The gap in r²SCAN+rVV10 is typically 20 to 30% too narrow, by our tests."], "caution": "Some of these results are doubtful; see the notes after them.", "structure": {"origin_choice": 2, "cell": {"a": 4.22, "b": 5.037, "c": 9.474}, "sites": [["Ba", "2a", 0.25, 0.25, 0.1738], ["Mg", "2a", 0.25, 0.25, 0.5869], ["S", "2a", 0.25, 0.25, 0.8474], ["S", "2b", 0.25, 0.75, 0.5609]], "relaxed_in": "r²SCAN+rVV10", "starting_structure": "a calculated one from the Open Quantum Materials Database"}, "values": {"net_doping_per_cm3": [1e+18, 1e+19, 1e+20, 1e+21], "seebeck_coefficient_microvolt_per_K": {"300 K": [-411, -220, -71, null], "600 K": [-500, -304, -128, null], "900 K": [-554, -357, -172, null]}, "seebeck_coefficient_with_scattering_by_density_of_states_microvolt_per_K": {"300 K": [-368, -180, -48, null], "600 K": [-455, -261, -93, null], "900 K": [-505, -308, -127, null]}, "seebeck_coefficient_by_axis_microvolt_per_K": {"a": {"300 K": [-410, -219, -70, null], "600 K": [-499, -303, -128, null], "900 K": [-553, -356, -172, null]}, "b": {"300 K": [-411, -219, -71, null], "600 K": [-499, -304, -127, null], "900 K": [-553, -356, -171, null]}, "c": {"300 K": [-414, -222, -72, null], "600 K": [-503, -307, -129, null], "900 K": [-557, -360, -175, null]}}, "conductivity_over_relaxation_time_1e18_per_ohm_m_s": {"300 K": [0.057, 0.57, 5.6, null], "600 K": [0.056, 0.56, 5.5, null], "900 K": [0.055, 0.55, 5.4, null]}, "conductivity_over_relaxation_time_by_axis_1e18_per_ohm_m_s": {"a": {"300 K": [0.085, 0.85, 8.3, null], "600 K": [0.084, 0.83, 8.2, null], "900 K": [0.082, 0.82, 8.0, null]}, "b": {"300 K": [0.055, 0.55, 5.3, null], "600 K": [0.054, 0.54, 5.3, null], "900 K": [0.053, 0.53, 5.2, null]}, "c": {"300 K": [0.032, 0.32, 3.2, null], "600 K": [0.032, 0.32, 3.2, null], "900 K": [0.032, 0.32, 3.1, null]}}, "fermi_level_above_the_conduction_band_bottom_eV": {"300 K": [-0.06, 0.01, 0.14, null], "600 K": [-0.17, -0.05, 0.13, null], "900 K": [-0.31, -0.12, 0.1, null]}, "conductivity_mass_in_electron_masses": {"300 K": [0.49, 0.49, 0.5, null], "600 K": [0.5, 0.5, 0.51, null], "900 K": [0.51, 0.51, 0.52, null]}, "seebeck_mass_in_electron_masses": {"300 K": [0.53, 0.53, 0.52, null], "600 K": [0.53, 0.53, 0.53, null], "900 K": [0.53, 0.53, 0.54, null]}, "highest_power_factor_over_relaxation_time_1e10_W_per_m_K2_s": {"300 K": 3.3, "600 K": 9.5, "900 K": 23}, "doping_at_that_power_factor_per_cm3": {"300 K": 3e+19, "600 K": 7e+20, "900 K": 8e+20}, "seebeck_coefficient_at_that_power_factor_microvolt_per_K": {"300 K": -135, "600 K": -52, "900 K": -78}, "with_a_coefficient_of_at_least_100_microvolt_per_K": {"highest_power_factor_over_relaxation_time_1e10_W_per_m_K2_s": {"600 K": 9.1, "900 K": 17}, "doping_at_that_power_factor_per_cm3": {"600 K": 9e+19, "900 K": 3e+20}, "seebeck_coefficient_at_that_power_factor_microvolt_per_K": {"600 K": -133, "900 K": -101}}, "gap_of_these_bands_eV": 2.68}, "ground_state": {"method": "r²SCAN+rVV10", "program": "dft", "energy_above_hull_meV_per_atom": 18, "magnetic_order": "none"}, "notes_on_the_results": {"notes": ["The bands have a gap of 2.68 eV, against a gap of 2.68 eV without spin–orbit coupling.", "Within 0.3 eV of their bottom, the conduction bands have minima at Γ (one valley).", "The sums count the calculated bands' states within 1.2 eV of the band edges, with BoltzTraP2's limit on the Fermi function's argument (fd._FD_XMAX) set to 60. For the second set, our script finds the mean squared velocity at each energy in bins of 0.005 meV, on up to eight randomly shifted k-meshes.", "BoltzTraP2 interpolated the bands from 484 k-points that symmetry leaves distinct, and misses further points near the edges by about 1 meV. The crystal's lattice planes lie up to 9.5 Å apart, so each k-point near a band edge was put on a line of 12 across the zone, at right angles to those planes. As a check, the sums were repeated with lines of half as many, and with a Fourier series that is smoother from one line to the next, each time with other random shifts. That changes the given tables of Seebeck coefficients and conductivities by 5% or less, with a coefficient's size taken as at least 86 μV/K and at most 500.", "A null Seebeck coefficient at one doping is where the Fermi level would lie over 0.5 eV beyond the gap, which wasn't calculated.", "The highest power factor is sought among the dopings of 10¹⁷ to 10²¹ per cm³ that give the coefficient the carriers' own sign, and leave the Fermi level within 0.5 eV of the gap. At 600 and 900 K it is still rising at one of those limits. At 600 and 900 K its coefficient is under 100 μV/K in size, so the carriers' own conduction of heat would leave a poor thermoelectric."]}, "run_times": {"this_property": ["r²SCAN single point, 2 runs (8 atoms): 5 s (48 k-points) and 9 s (210 k-points) on 4 vCPUs (AMD EPYC).", "r²SCAN single point with band energies, 2 runs (8 atoms, 48 k-points): 6 s (bands at 4 k-points) and 9 s (bands at 86 k-points) on 4 vCPUs (AMD EPYC).", "r²SCAN+SOC single point with band energies, 3 runs (8 atoms, 48 k-points): from 9 s (bands at 48 k-points) to 15 s (bands at 109 k-points) on 16 vCPUs (AMD EPYC), summing to 34 s.", "r²SCAN+SOC single point with band energies, 2 runs (8 atoms, 48 k-points, bands at 151 k-points): 90 s to 1.7 min each on 4 vCPUs (Intel Xeon).", "BoltzTraP2, band interpolation and Boltzmann transport, 3 runs (8 atoms, 10 bands): from 10 s to 15 s (both of those: 484 irreducible k-points) on 4 vCPUs (AMD EPYC), summing to 37 s.", "BoltzTraP2, band interpolation and search for valleys (8 atoms, 10 bands, 188 irreducible k-points): 3 s on 4 vCPUs (Intel Xeon).", "Together these used 27 vCPU-minutes."]}}